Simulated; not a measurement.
{"formula": "PaCu2Sn", "space_group": "P6_3/mmc", "property": "relaxed structure and formation energy", "method": {"name": "r²SCAN", "program": "dft", "known_error": "On compounds of Pa to Cm in our tests, with or without rVV10, it missed over 50 measured formation enthalpies by 0.07 to 0.08 eV per atom and 147 volumes by 2.2% on average. Its competing phases and elements may have used any of our builds. Put on one zero, their energies agreed within 0.13 meV per atom in nine of ten, but about one magnetic run in fifty ended in another state."}, "notes": ["A learned potential took the relaxation's first steps, and DFT finished it. No distortion of lower symmetry was looked for, except any that an order of spins or orbitals brings, so the crystal may be unstable against one.", "The values with spin–orbit coupling rest on a further run, with no atom moved and the spins started along c. All the others leave it out. With Pa to Cm we haven't tested the coupling's effect on the formation energy against measurement, and it can differ much between functionals and between programs.", "The hull is built from a list of measured and predicted phases of these elements, in the same method. Most of those were relaxed by a learned potential and then loosely by DFT, which in a few left the potential's cell as it was.", "In our tests the cohesive energies of 22 transition metals missed by 0.4 eV per atom on average, and a compound carries its elements' errors in proportion.", "In our tests the cohesive energies of Th to Cm missed by up to 1 eV per atom.", "Few compounds of Pa have been made, so a missing competing phase is likelier than usual.", "r²SCAN puts grey tin, the reference for Sn, about 0.1 eV per atom too far below white tin, the metal (against the real difference in Mehl et al., arXiv:2010.07168). So a metal's formation energy can be about 0.1 eV too high for each Sn atom, as our fit to measured intermetallics also finds, with a wide scatter. That changes its energy above the hull only where elemental Sn is a competing phase.", "A partly filled 5f shell has several states in r²SCAN, and a calculation can end in one that is up to 0.1 eV per atom above the lowest, with another gap and another ranking of the magnetic orders. In our tests, r²SCAN's volumes for metals with moments on uranium, plutonium or americium ran from 6% too small to 15% too large.", "Protactinium has no stable isotope, so this crystal is radioactive.", "DFT can miss strong correlation in the 5f bands of protactinium, so the real states at the Fermi level may be quite different.", "r²SCAN can give a metal moments that are too large, or that the real one lacks, and can choose the wrong order."], "caution": "Some of these results are doubtful; see the notes after them.", "structure": {"cell": {"a": 4.464, "c": 8.719}, "sites": [["Pa", "2c", "1/3", "2/3", 0.25], ["Cu", "4f", "1/3", "2/3", 0.6028], ["Sn", "2a", 0, 0, 0]], "relaxed_in": "r²SCAN", "before_relaxation": {"source": "a calculated one from the Alexandria database", "space_group": "P6_3/mmc", "cell": {"a": 4.498, "c": 8.679}, "sites": [["Pa", "2c", "1/3", "2/3", 0.25], ["Cu", "4f", "1/3", "2/3", 0.6025], ["Sn", "2a", 0, 0, 0]]}}, "values": {"formation_energy_eV_per_atom": -0.212, "energy_above_hull_meV_per_atom": 0, "cohesive_energy_eV_per_atom": 4.57, "band_gap_eV": 0.0, "states_at_fermi_level_per_eV_per_atom": null, "unenhanced_sommerfeld_coefficient_mJ_per_K2_per_mol_of_atoms": null, "density_g_per_cm3": 10.52, "volume_Å3_per_atom": 18.81, "magnetic_order": "antiferromagnetic", "kind_of_order_is_decided_in_this_method": true, "net_moment_μB_per_formula_unit": 0.0, "formation_energy_with_spin_orbit_eV_per_atom": -0.225, "band_gap_with_spin_orbit_eV": 0.0, "states_at_fermi_level_with_spin_orbit_per_eV_per_atom": null, "dimensions_of_bonding": 3, "is_polar": false, "nearest_neighbours_Å": {"Cu–Cu": 2.57, "Cu–Sn": 2.73, "Pa–Cu": 2.88}, "neighbours": {"Pa": "8 Cu (6 at 2.88 and 2 at 3.08 Å) and 6 Sn at 3.38 Å", "Cu": "4 Cu (1 at 2.57 and 3 at 3.14 Å), 3 Sn at 2.73 Å and 4 Pa (3 at 2.88 and 1 at 3.08 Å)", "Sn": "6 Cu at 2.73 Å and 6 Pa at 3.38 Å"}, "lowest_mixture_of_other_formulas": [{"formula": "Pa3Cu3Sn4", "space_group": "I-43d", "share_of_atoms": 0.625, "formation_energy_eV_per_atom": -0.295, "structure_is_from": "Alexandria"}, {"formula": "PaCu5", "space_group": "F-43m", "share_of_atoms": 0.375, "formation_energy_eV_per_atom": -0.064, "structure_is_by_analogy": true}], "energy_above_that_mixture_meV_per_atom": -4}, "notes_on_the_results": {"notes": ["The formation energy is relative to tetragonal Pa, fcc Cu and grey Sn.", "Learned potentials relaxed some other structures of this formula and put them higher, and DFT didn't calculate them. The nearest is in space group Fm-3m, and is estimated to lie about 95 meV per atom higher.", "The relaxed crystal is itself among the listed phases, one from Alexandria.", "The moments on protactinium are the spins alone, without the orbital moment, which opposes the spin and is usually as large or larger. The real moments on protactinium, and their order, may be quite different, and in many such metals they vanish.", "Spin–orbit coupling takes its largest spin moment from 0.69 to 0.43 μB.", "No value is given for the states at the Fermi level or the Sommerfeld coefficient, since the states vary too steeply with energy there for an average to describe them."]}, "run_times": {"relaxation_and_ground_state": ["The learned potential PET-MAD, first guess at the structure, which DFT may not use (8 atoms): 17 s on 4 vCPUs (AMD EPYC).", "r²SCAN single point, 7 runs: from 9 s (8 atoms, 256 k-points, light settings) to 85 s (8 atoms, 726 k-points, spin-polarised) on 4 vCPUs (Intel Xeon), summing to 3.5 min.", "r²SCAN single point, 3 runs (16 atoms, 128 k-points, spin-polarised, light settings): 11 to 21 s each on 16 vCPUs, summing to 44 s.", "r²SCAN relaxation (8 atoms, 405 k-points, spin-polarised, 5 steps): 21 s on 16 vCPUs (Intel Xeon).", "r²SCAN single point with band energies (8 atoms, 726 k-points, bands at 147 k-points, spin-polarised): 30 s on 16 vCPUs (Intel Xeon).", "r²SCAN single point with density of states (8 atoms, 196 k-points, 1,568-point k-mesh for the density of states, spin-polarised): 28 s on 16 vCPUs (Intel Xeon).", "r²SCAN+SOC single point with density of states (8 atoms, 196 k-points, 1,568-point k-mesh for the density of states): 92 s on 16 vCPUs (Intel Xeon).", "Together these used 72 vCPU-minutes."]}}